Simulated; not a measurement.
{"formula": "Na3AuS2", "space_group": "R-3c", "property": "band gap", "method": {"name": "HSE06, without phonons or spin–orbit coupling, but for the values that name the coupling", "program": "dft", "known_error": "In our tests on 150 semiconductors to which it gave 1 to 4 eV, HSE06 missed the measured gap by 0.3 eV on average, and was up to about 1 eV too narrow in ionic ones."}, "notes": ["The change that spin–orbit coupling makes to the gap is from HSE06 made self-consistent with it.", "Coordinates of k are in the reciprocal axes of the conventional cell."], "structure": {"cell": {"a": 7.591, "c": 16.68}, "sites": [["Na", "18e", 0.2837, 0, 0.25], ["Au", "6b", 0, 0, 0], ["S", "12c", 0, 0, 0.1384]], "relaxed_in": "r²SCAN", "starting_structure": "a measured one from the Crystallography Open Database"}, "values": {"band_gap_eV": 3.45, "gap_type": "indirect", "valence_top_at": "zone-boundary point k = (0, 0.5, 1)", "conduction_bottom_at": "Γ", "least_direct_gap_eV": 3.97, "least_direct_gap_at": "zone-boundary point k = (0, 0.5, 1)", "band_gap_with_spin_orbit_eV": 3.43, "least_direct_gap_with_spin_orbit_eV": 3.87}, "ground_state": {"method": "r²SCAN", "program": "dft", "energy_above_hull_meV_per_atom": 0, "band_gap_eV": 2.85, "band_gap_with_spin_orbit_eV": 2.82, "magnetic_order": "none"}, "run_times": {"this_property": ["HSE06 single point with band energies, 2 runs (12 atoms): 12 s (16 k-points, bands at 1 k-point) and 18 s (50 k-points, bands at 3 k-points) on 16 vCPUs (AMD EPYC).", "HSE06+SOC single point with band energies (12 atoms, 16 k-points, bands at 1 k-point): 68 s on 16 vCPUs (AMD EPYC).", "Together these used 26 vCPU-minutes."]}}